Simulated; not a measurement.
{"formula": "Pt5Zn6", "space_group": "Immm", "property": "electric field gradients and quadrupole couplings", "method": {"name": "r²SCAN", "program": "dft", "known_error": "These runs use's own PAW data, which differ from the ground state's."}, "notes": ["The gradients are for atoms at rest. Vzz is the tensor's principal value of largest size. A coupling is the size of eQVzz/h, for the isotope's tabulated quadrupole moment Q (Stone, IAEA, INDC(NDS)-0833, 2021). A site's number counts its element's sites in the structure's order.", "Spin–orbit coupling is left out, which can move the gradients at and beside Pt. In our tests it moved some heavy elements' by next to nothing, and Bi's in Bi₂Se₃ by over half."], "caution": "Some of these results are doubtful; see the notes after them.", "structure": {"cell": {"a": 4.352, "b": 5.772, "c": 13.043}, "sites": [["Pt", "2a", 0, 0, 0], ["Pt", "4i", 0, 0, 0.3305], ["Pt", "4j", 0.5, 0, 0.1607], ["Zn", "4h", 0, 0.2305, 0.5], ["Zn", "8l", 0, 0.2602, 0.1622]], "relaxed_in": "r²SCAN", "starting_structure": "a calculated one from the Alexandria database"}, "values": {"sites": {"Pt1": {"Vzz_1e21_V_per_m2": 20.1, "asymmetry": 0.21, "Vzz_axis": "along b"}, "Pt2": {"Vzz_1e21_V_per_m2": -10.4, "asymmetry": 0.29, "Vzz_axis": "along b (towards a neighbouring Pt)"}, "Pt3": {"Vzz_1e21_V_per_m2": -5.75, "asymmetry": 0.33, "Vzz_axis": "along b (towards a neighbouring Pt)"}, "Zn1": {"Vzz_1e21_V_per_m2": 6.0, "asymmetry": 0.85, "isotope": "67Zn", "quadrupole_coupling_size_MHz": 17.7, "highest_NQR_line_MHz": 4.8}, "Zn2": {"Vzz_1e21_V_per_m2": 4.67, "asymmetry": 0.29, "isotope": "67Zn", "quadrupole_coupling_size_MHz": 13.8, "highest_NQR_line_MHz": 4.07}}}, "ground_state": {"method": "r²SCAN", "program": "dft", "energy_above_hull_meV_per_atom": 28, "magnetic_order": "none"}, "notes_on_the_results": {"notes": ["By Löwdin's projections in the DFT code, Pt1's d orbitals hold 9.42 electrons, and dxy + dx²−y² − (dxz + dyz)/2 − dz² is −0.08, with z along the axis of Vzz; Pt2's d orbitals hold 9.36 electrons, and dxy + dx²−y² − (dxz + dyz)/2 − dz² is +0.06, with z along the axis of Vzz; Pt3's d orbitals hold 9.31 electrons, and dxy + dx²−y² − (dxz + dyz)/2 − dz² is +0.08, with z along the axis of Vzz. These counts move charge from anions to cations, so they compare only between sites with like neighbours, and to about 0.03 electron. A positive imbalance makes Vzz more positive, but uneven p orbitals, which aren't counted, often outweigh it.", "The gradient at Pt1, Pt2 and Pt3 is what is left of large parts that cancel.", "At Zn1 and Zn2, a coarser mesh of k-points may change the gradient by up to a quarter, or by 0.04 × 10²¹ V/m² where it is small.", "We haven't compared a gradient at Pt1, Pt2 and Pt3 with measurement, so the known error doesn't cover it.", "Where the asymmetry is near 1, Vzz's sign and axis say little."]}, "run_times": {"this_property": ["r²SCAN single point with electric field gradients (11 atoms, 1,125 k-points): 77 s on 4 vCPUs (Intel Xeon).", "r²SCAN single point with electric field gradients on a coarser k-mesh as a check (11 atoms, 540 k-points): 31 s on 4 vCPUs (Intel Xeon).", "r²SCAN single point (11 atoms, 540 k-points): 44 s on 4 vCPUs (AMD EPYC).", "Together these used 10 vCPU-minutes."]}}